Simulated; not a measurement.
{"formula": "Y6SbO12", "space_group": "R-3", "property": "surface energy and work function", "of": {"face": "(1 4 -5 0)", "termination": "2 O, with Y6SbO8 at 0.36 Å beneath it as cut"}, "method": {"name": "r²SCAN on a slab", "program": "dft", "known_error": "In our r²SCAN tests on four faces of Fe and Ni, work functions were 0.25 to 1.0 eV too low, and Fe's mean surface energy matched measurement; other magnets' are untested."}, "notes": ["The slab was started in the crystal's magnetic order, and no other was tried at the face.", "The surface stress is rough: in our test on one face of a metal, it went from 0.8 to 1.9 N/m with the mesh and the thickness.", "The cut breaks 14.4 Y–O (2.20 to 2.55 Å) and 2.9 Sb–O (2.00 Å) bonds per nm², for the two new faces together.", "The slab is bare and stoichiometric. A learned potential (PET-OMat) chose its cut and starting positions, from which r²SCAN relaxed it. A reconstruction may have been missed, and no other thickness was tried.", "The values leave out spin–orbit coupling.", "The remaining notes are on the crystal's structure and ground state.", "r²SCAN can give a metal moments that are too large, or that the real one lacks, and can choose the wrong order."], "caution": "Some of these results are doubtful; see the notes after them.", "values": {"surface_energy_J_per_m2": 1.24, "work_function_eV": null, "tensile_surface_stress_averaged_over_directions_N_per_m": 1.1, "outer_atoms_move_out_from_slab_middle_A": {"O": -0.11}}, "structure": {"cell": {"a": 9.8, "c": 9.296}, "sites": [["Y", "18f", 0.0485, 0.259, 0.6501], ["Sb", "3a", 0, 0, 0], ["O", "18f", 0.0359, 0.2234, 0.4009], ["O", "18f", 0.0418, 0.1926, 0.8895]], "relaxed_in": "r²SCAN", "starting_structure": "a calculated one from the Alexandria database", "slab": {"atoms": 114, "thickness_A": 11.1, "surface_cell": {"a": 9.3, "b": 15.29, "gamma": 101.7}}}, "ground_state": {"method": "r²SCAN", "program": "dft", "energy_above_hull_meV_per_atom": 27, "magnetic_order": "ferromagnetic"}, "notes_on_the_results": {"notes": ["The crystal has next to no gap, but the slab has one of 0.92 eV, and its Fermi level is taken at the middle of that. So its levels are unreliable, and aren't given as values.", "By its gap, even the slab's middle seems to have lost the crystal's carriers. So the surface energy and stress may depend on the slab's thickness, and needn't be a thick crystal's.", "The remaining notes are on the crystal's structure and ground state.", "The ground state's Fermi level lies about 0.1 eV below a gap of about 4.3 eV, with 1 hole between them for every 19 atoms. The crystal's carriers and moments are those of holes in its anions' p bands. A functional without exact exchange spreads such holes too far, and so can a hybrid on the same symmetric structure. A real crystal would probably trap them, on single anions or in bonds between two, and not be a magnetic metal."]}, "run_times": {"this_property": ["The learned potential PET-OMat, first guess at the structure, which DFT may not use (19 atoms): 7 s on 4 vCPUs (AMD EPYC).", "The learned potential PET-OMat, screening and relaxations of candidate slabs, 6 runs: from 8 s (at most 96 atoms) to 4.4 min (at most 96 atoms, 13 faces) on 16 vCPUs, summing to 11 min.", "r²SCAN relaxation in a fixed cell, 3 runs (spin-polarised, cell with vacuum): from 60 s (76 atoms, 16 k-points, 5 steps) to 9.8 min (114 atoms, 12 k-points, 11 steps) on 16 vCPUs (AMD EPYC), summing to 21 min.", "r²SCAN single point, 6 runs (spin-polarised): from 83 s (76 atoms, 36 k-points, cell with vacuum) to 7.2 min (114 atoms, 24 k-points, cell with vacuum) on 16 vCPUs (AMD EPYC), summing to 21 min.", "r²SCAN single point with band energies (114 atoms, 24 k-points, bands at 14 k-points, spin-polarised, cell with vacuum): 6.9 min on 16 vCPUs (AMD EPYC).", "Together these used 16 vCPU-hours.", "These runs were for 3 cuts of its faces together."]}}